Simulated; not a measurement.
{"material": "amorphous Ge₃₈As₁₉Se₄₃", "nominal_atomic_percent": {"As": 19.0, "Ge": 38.0, "Se": 43.0}, "how_its_cells_were_made": "A learned potential (a NEP) cooled 6 melts of about 100 atoms (starting temperature 1200 K) at 0.7 K/ps, under 0.3 GPa, and another, PET-MAD, annealed them. VASP, in r²SCAN+rVV10 without spin, then relaxed each glass's atoms and volume at 0 K. The melts were cooled under a load, which was chosen to bring six trial glasses near their measured densities. So fast a quench leaves more disorder than a real glass has, and the composition may really crystallise or unmix.", "cell": "Number 4 of 6. One cell's values scatter about the glass's.", "atoms_in_the_cell": {"As": 20, "Ge": 39, "Se": 44}, "structure": {"method": "A learned potential's quench, last relaxed in r²SCAN+rVV10 by our DFT code.", "cubic_cell_side_angstrom": 14.022, "positions_angstrom": {"As": [[12.65, 9.07, 4.57], [1.56, 6.95, 4.77], [6.2, 9.2, 6.55], [2.98, 8.88, 1.23], [3.91, 8.52, 7.11], [0.02, 8.1, 6.38], [12.55, 1.04, 5.58], [4.58, 10.69, 0.52], [11.77, 0.07, 1.51], [0.35, 8.15, 3.01], [0.4, 4.75, 5.14], [13.81, 10.82, 10.78], [12.13, 1.34, 10.15], [10.53, 0.99, 11.91], [4.29, 2.4, 1.76], [1.97, 10.54, 11.8], [12.96, 5.95, 6.85], [10.98, 2.95, 8.73], [1.87, 10.15, 3.0], [3.11, 12.65, 0.98]], "Ge": [[2.21, 12.87, 12.66], [7.89, 8.17, 8.0], [3.27, 12.86, 4.65], [7.23, 6.71, 9.93], [8.16, 9.01, 0.98], [5.28, 11.76, 11.82], [12.22, 13.77, 13.13], [0.56, 5.67, 8.71], [0.67, 0.03, 6.3], [3.58, 9.96, 9.24], [12.64, 4.24, 3.49], [1.1, 9.54, 13.83], [9.41, 1.23, 7.79], [4.69, 3.19, 13.5], [12.42, 11.33, 12.78], [7.24, 0.43, 13.98], [6.62, 3.55, 8.23], [10.93, 13.62, 6.76], [5.39, 10.91, 2.85], [9.43, 0.92, 1.37], [8.96, 3.33, 3.53], [2.87, 12.25, 8.03], [3.78, 1.65, 7.23], [7.91, 5.39, 13.11], [6.16, 5.53, 2.02], [12.45, 2.51, 1.58], [13.57, 8.35, 10.84], [5.08, 0.1, 1.24], [9.01, 6.22, 4.77], [1.17, 3.53, 13.95], [7.48, 11.75, 7.74], [11.59, 4.95, 10.73], [7.01, 7.89, 4.56], [9.72, 12.82, 10.82], [11.09, 10.34, 7.32], [10.94, 7.5, 3.59], [4.24, 6.31, 8.11], [2.21, 3.54, 3.04], [11.09, 7.79, 13.47]], "Se": [[3.85, 9.97, 4.48], [10.58, 9.1, 1.7], [1.85, 5.31, 1.32], [5.29, 5.55, 13.79], [4.73, 13.22, 6.77], [8.08, 13.95, 9.32], [11.81, 12.48, 8.64], [5.04, 2.26, 9.36], [9.74, 7.2, 6.92], [9.93, 3.28, 1.15], [5.02, 7.03, 3.42], [13.01, 2.59, 7.37], [5.9, 10.76, 9.63], [1.56, 7.57, 9.85], [7.59, 10.02, 3.27], [8.15, 4.48, 9.83], [3.91, 13.76, 11.23], [2.53, 4.72, 7.69], [13.85, 4.09, 10.34], [12.86, 3.56, 13.45], [10.55, 9.94, 12.4], [7.62, 12.5, 12.63], [9.93, 11.84, 5.61], [8.32, 6.44, 1.5], [6.35, 3.24, 2.77], [9.0, 0.84, 3.71], [1.09, 1.78, 1.58], [1.2, 11.71, 6.23], [0.41, 0.39, 12.29], [13.74, 7.61, 13.18], [7.71, 2.31, 6.49], [12.04, 6.02, 2.03], [7.99, 7.61, 11.97], [13.6, 11.03, 0.84], [1.74, 0.46, 8.49], [5.83, 13.25, 3.37], [2.07, 1.08, 4.73], [10.84, 3.91, 5.01], [9.09, 10.09, 8.93], [11.74, 7.27, 9.8], [2.75, 3.25, 12.13], [6.65, 2.24, 12.5], [5.93, 5.3, 6.77], [4.9, 6.48, 10.39]]}}, "density": {"method": "The volume that VASP's r²SCAN+rVV10 gave after the learned potential's quench.", "known_error": "It was about 4% under the measured density in 32 chalcogenide glasses and films.", "g_per_cm3": 4.7}, "thermal_conductivity": {"method": "Calculated by the harmonic theory of Allen and Feldman, in r²SCAN+rVV10 without spin, by our plane-wave PAW DFT code. That relaxed the cell's atoms again at its volume, to 0.003 eV/Å, and found its force constants by perturbation theory, at 300 eV and Γ. They were interpolated to 4×4×4 wavevectors. The long-ranged forces of the Born charges are left out in this cell, where the filled and empty levels at that k-point, which may be a defect's, lie within 0.5 eV, and the levels there are smeared by 0.05 eV. A mode's diffusivity sums its couplings to the others by the heat flux, and we gave that sum's delta function a Gaussian's standard deviation of 0.42 meV, which is four spacings of the lower half of the modes. The modes have Bose–Einstein statistics, and the structure is frozen at every temperature. Anharmonicity, the long free paths of sound waves, any electrons' heat and a film's interfaces are left out.", "known_error": "It usually reads low, and it failed its check on changes. For about 35 chalcogenide glasses and films at room temperature, it gave a median of about 0.75 of the measured value, and 0.6 to 1.15 for eight in ten. Most bulk selenides read about 0.7, as did Ge₂Sb₂Te₅, the best-measured film, while one laboratory's films and two Te-rich glasses mostly read high. It followed the changes among bulk Ge–Ga–Se glasses, but among like tellurides it did worse than assuming none. Other temperatures are unchecked, and many such glasses soften or crystallise below 600 K.", "at_300_k_w_per_m_k": 0.185, "along_x_y_and_z_at_300_k_w_per_m_k": [0.217, 0.177, 0.162], "by_temperature_w_per_m_k": {"100 K": 0.165, "150 K": 0.177, "200 K": 0.181, "250 K": 0.184, "300 K": 0.185, "400 K": 0.187, "500 K": 0.187, "600 K": 0.188}}, "run_times": ["r²SCAN+rVV10 relaxation, perturbation theory and Allen–Feldman sums in our DFT code (103 atoms): 897 s on 16 vCPUs (AMD EPYC)."]}